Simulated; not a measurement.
{"formula": "MgS", "space_group": "Fm-3m", "property": "the elastic constants, and the bulk, shear and Young's moduli", "method": {"name": "small strains, starting from the crystal as relaxed in rev-vdW-DF2", "program": "VASP 6.6.1", "run_in": "rev-vdW-DF2", "as_run": ["VASP strained the relaxed crystal, in rev-vdW-DF2."], "in_general": "The cell is strained slightly along each independent direction, its atoms are relaxed, and the elastic constants are read from the stresses, in the ground state's own method and magnetic order. The moduli are Hill's means for a dense polycrystal at 0 K. They say how a perfect crystal gives at first, and nothing of when it yields or breaks. Our DFT code, VASP or ABINIT gives the forces and stresses, and our own scripts fit the constants to them. Outside our DFT code they also relax the atoms, and they correct VASP's stress for its cutoff."}, "notes": ["VASP strained the relaxed crystal, in rev-vdW-DF2."], "structure": {"cell": {"a": 5.208}, "sites": [["Mg", "4a", 0, 0, 0], ["S", "4b", 0.5, 0.5, 0.5]], "relaxed_in": "rev-vdW-DF2", "starting_structure": "a measured one from the Crystallography Open Database"}, "values": {"bulk_modulus_in_GPa": 76, "shear_modulus_in_GPa": 55, "Young's_modulus_in_GPa": 133}, "notes_on_the_results": {"notes": ["Elastic constants in GPa (atoms relaxed under strains of about 1%): C₁₁ = 148, C₁₂ = 40.4, C₄₄ = 55.6.", "A polycrystal, by Hill's mean: bulk modulus 76.3 GPa, shear modulus 54.9 GPa, Young's modulus 133 GPa, Poisson's ratio 0.21."]}, "run_times": {"this_calculation": ["The learned potential PET-OMat, finite-difference Hessian to precondition DFT's relaxation, 2 runs (2 atoms): 1 s each on 4 vCPUs (AMD EPYC).", "VASP, rev-vdW-DF2 relaxation in a fixed cell for the elastic constants, 2 runs (2 atoms, 8×8×8 k-mesh, 1 step): 12 to 17 s each on 16 vCPUs (AMD EPYC).", "Together these used 7.9 vCPU-minutes."]}}